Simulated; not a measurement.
{"formula": "LaAgO2", "space_group": "P6_3/mmc", "property": "orbital make-up of the electronic states", "method": {"name": "r²SCAN, with Löwdin's projections of the states", "program": "our DFT code", "known_error": "In our tests on 61 crystals, our DFT code and VASP agreed within 0.05 eV on a centre and 1 point on a share nine times in ten, but another choice of orbitals often changes a share by 10 to 60% of itself, and typically moves a centre by 0.1 eV, or by 0.3 for an early metal's d and 0.7 for a metal's p."}, "notes": ["Our DFT code projects the states on free atoms' orbitals, made orthogonal by Löwdin's method, and our own script averages over energy, so counts and shares are approximate.", "A shell's centre is the mean energy of the middle 80% of its filled states, over all its element's atoms, and its marks are the means around their 10% and 90% points. Its count includes its share of the bonds, so a formally empty shell has one too.", "What a shell has below the lowest energy that is counted, as in the 2s bands of N, O and F, is left out, so its count can be short.", "Energies are from the valence-band top, and states are counted down to −12 eV. A shell may have gaps between its marks, so its centre is a mean and needn't be a level. Weight in a distant band can pull a mark far out, and the centre too.", "The shares of the highest filled and the lowest empty state are means over any states that are degenerate with them. Those within 0.3 eV can differ, since a flatter band nearby can outweigh that state.", "The d shell of La is wide enough to take in part of the neighbours' states, so its weight in the filled states can be too high.", "The f shell of La is empty in the free atom, so its count is mixed in from other states, and its weight in the filled states depends much on the projection.", "The remaining notes are on the crystal's structure and ground state.", "r²SCAN puts Cu's and Ag's filled d levels too high, so such a compound's gap is typically 0.8 to 1.5 eV too narrow, and can close."], "caution": "Some of these results are doubtful; see the notes after them.", "values": {"filled_shells": {"Ag 4d": {"electrons_per_atom": 9.7, "centre_eV": -2.36, "lower_mark_eV": -3.7, "upper_mark_eV": -0.5}, "La 5d": {"electrons_per_atom": 1.2, "centre_eV": -2.13, "lower_mark_eV": -3.8, "upper_mark_eV": -0.5}, "La 4f": {"electrons_per_atom": 0.2, "centre_eV": -1.07, "lower_mark_eV": -3.0, "upper_mark_eV": -0.1}, "O 2p": {"electrons_per_atom": 4.8, "centre_eV": -1.81, "lower_mark_eV": -3.8, "upper_mark_eV": -0.3}}, "shares_within_0.3_eV_of_the_valence_band_top_percent": {"O 2p": 53, "Ag 4d": 32, "La 4f": 3, "La 5d": 2, "the rest": 10}, "shares_within_0.3_eV_of_the_conduction_band_bottom_percent": {"La 5d": 21, "O 2p": 15, "Ag 4d": 10, "La 4f": 2, "the rest": 52}, "shares_of_the_highest_filled_state_percent": {"O 2p": 70, "Ag 4d": 22, "La 4f": 4, "the rest": 3}, "shares_of_the_lowest_empty_state_percent": {"Ag 4d": 20, "O 2p": 17, "the rest": 63}}, "structure": {"cell": {"a": 3.82, "c": 12.306}, "sites": [["Ag", "2c", "1/3", "2/3", 0.25], ["La", "2a", 0, 0, 0], ["O", "4f", "1/3", "2/3", 0.0843]], "relaxed_in": "r²SCAN", "starting_structure": "a calculated one from the Materials Project"}, "ground_state": {"method": "r²SCAN", "program": "our DFT code", "energy_above_hull_meV_per_atom": 23, "magnetic_order": "none"}, "notes_on_the_results": {"notes": ["The rest of the states lies in shells that aren't named, such as most elements' outer s, or in no orbital, as between the atoms. At the conduction-band bottom it is so large that the named shells are a poor description. Most metals' empty p shells aren't projected on, so their neighbours' counts and shares take in part of that weight."]}, "run_times": {"this_property": ["Our DFT code, r²SCAN single point with density of states (8 atoms, 192 k-points, 1,445-point k-mesh for the density of states): 7 s on 16 vCPUs (AMD EPYC)."]}}